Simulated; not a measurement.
{"formula": "Fe2Pd3Au3", "space_group": "Pmmm", "property": "magnetic ground state among collinear orders", "method": {"name": "r²SCAN", "program": "dft", "known_error": "On metals of V to Ni other than oxides and halides in our tests, it told rightly whether a magnet has a net moment or is an antiferromagnet in 82 of 96, made strong magnets' net moments 14% too large on average, and gave moments to 13 of 22 that have no magnetic order. Its competing phases and elements may have used any of our builds. Put on one zero, their energies agreed within 0.13 meV per atom in nine of ten, but about one magnetic run in fifty ended in another state."}, "notes": ["The moments are spins alone, and a site's is that within a sphere whose radius is about 0.4 of its atom's shortest bond.", "A label such as Pd1 counts that element's sites, in the structure's order.", "The values with spin–orbit coupling rest on a further run, with no atom moved and the spins started along c. All the others leave it out.", "r²SCAN puts the magnetic metals Cr, Fe and Co too low in energy beside many of their compounds, so one that has been made can seem unstable, most of all where that element is among its competing phases.", "Plain r²SCAN's moments in the antiferromagnetic metals that we tested were about right where the measured ones are large, but 1 to 2 μB too high where those are about 2 μB or less. Plain r²SCAN also gives moments, small or large, to many metals that have no magnetic order."], "caution": "Some of these results are doubtful; see the notes after them.", "structure": {"cell": {"a": 3.992, "b": 3.993, "c": 7.72}, "sites": [["Fe", "2q", 0, 0, 0.2405], ["Pd", "1b", 0.5, 0, 0], ["Pd", "1e", 0, 0.5, 0], ["Pd", "1g", 0, 0.5, 0.5], ["Au", "1d", 0.5, 0, 0.5], ["Au", "2t", 0.5, 0.5, 0.2463]], "relaxed_in": "r²SCAN", "starting_structure": "a calculated one from the Materials Project"}, "values": {"magnetic_order": "antiferromagnetic", "kind_of_order_is_decided_in_this_method": true, "net_moment_μB_per_formula_unit": 0.0, "site_moments_μB": {"Fe": [3.5, -3.5], "Pd1": [0.17, -0.17], "Au1": [0.04, -0.04]}, "with_spin_orbit": {"sizes_of_spin_moments_μB": {"Fe": 3.5, "Pd": {"from": 0.0, "to": 0.18}}}, "without_it_on_the_same_k_points": {"sizes_of_spin_moments_μB": {"Fe": 3.5, "Pd": {"from": 0.0, "to": 0.18}}}, "list_of_orders": [{"order": "spins opposed in none of the Fe–Fe pairs at 3.71 Å, none at 3.95 Å and all at 4.06 Å", "energy_meV_per_magnetic_atom": -82}, {"order": "the ground state's order (spins opposed in none of the Fe–Fe pairs at 3.71 Å, all at 3.95 Å and none at 4.06 Å)", "energy_meV_per_magnetic_atom": -80}, {"order": "spins opposed in all of the Fe–Fe pairs at 3.71 Å, none at 3.95 Å and none at 4.06 Å", "energy_meV_per_magnetic_atom": -65}, {"order": "spins opposed in all of the Fe–Fe pairs at 3.71 Å, all at 3.95 Å and none at 4.06 Å", "energy_meV_per_magnetic_atom": -64}, {"order": "parallel spins", "energy_meV_per_magnetic_atom": 0}]}, "ground_state": {"method": "r²SCAN", "program": "dft", "energy_above_hull_meV_per_atom": 34}, "notes_on_the_results": {"notes": ["By their coarse meshes of k-points, the list's energies can be several meV off.", "Spins are parallel out to 3.71 Å, and opposed in 2/5 of the Fe–Fe pairs at 4.00 Å and in half at 5.45 Å. The spins form alternating (010) layers, 4.0 Å apart.", "This is the lowest state found from 18 collinear starts. The list's distances and energies, per Fe, are from rougher runs with fewer k-points, on the structure relaxed from parallel spins. With the two compared states relaxed and with the full k-points, this state lies 89 meV per Fe below parallel spins. The order that is lowest in the list has no final run to set against this one, so the pattern of the opposed spins is in doubt. The list leaves out further states, from −63 up."]}}